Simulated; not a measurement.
{"material": "AlN with Mg on 16.7% of the cation sites and Ti on 16.7% of the cation sites, as a (0001) film at -2% biaxial strain", "series": ["AlN with n Mg on cation sites and n Ti on cation sites, in a cell of 48 formula units, as a film at -2% strain: the number n changes", "AlN with 8 Mg on cation sites and 8 Ti on cation sites, in a cell of 48 formula units, as a film: the strain changes", "AlN with 8 X on cation sites and 8 Ti on cation sites, in a cell of 48 formula units, as a film at -2% strain: the element X changes", "AlN with 8 Mg on cation sites and 8 X on cation sites, in a cell of 48 formula units, as a film at -2% strain: the element X changes"], "method": "Plane-wave PAW DFT in our DFT code, with static nuclei, in a neutral periodic cell of 48 formula units, Al32Mg8Ti8N48. Structures were searched with the learned potential PET-MAD, which also proposed the steps, and relaxed on r²SCAN+rVV10's forces at the k-point (¼, ¼, ¼). Values in r²SCAN, PBEsol and LDA are each relaxed again in that functional, on its own lattice, and HSE06's are single points on the r²SCAN+rVV10 structures. Energies, gaps and charges are taken on four k-points that include Γ, after a search for lower electronic states, which also tries spin in the main method, and in the others if the gap is narrow. A gap is between the last filled and the first empty level there, a defect's included. The smooth cutoff is centred at 570 eV, or 510 eV in HSE06. The film is a bulk cell with no surfaces, whose plane is held at this strain from the same composition's stress-free wurtzite phase (positive is tensile). Its height is free. The cations are in one fixed quasi-random arrangement. Coordinations are Hoppe's effective ones, with their weighted bond lengths. The dopants' and vacancies' sites aren't searched again in the reversed state, so it can differ in energy. Uniform reversal is a climbing elastic band on which the columns of atoms along c are held in step. The atoms are otherwise free. A barrier is its top over the starting state. That top wasn't tested for a second unstable direction, so a lower way may lie beside it. The polarisation is half the charge that a reversal moves along c, by Berry phases. Those phases, and the images' and the reversed state's energies, are at (¼, ¼, ¼). The steepest slope is the field along c at which the band's own path would run downhill throughout. Nothing is relaxed in a field, so it only estimates the intrinsic coercive field. Real films switch by nuclei and moving walls, at lower fields. The free path holds no atoms, and its barrier depends on the cell's size. It was searched with PET-MAD, on which its way between the saddles rests. The other methods have only the saddle that is highest in the main one.", "known_errors": ["The checks against measurements give mean differences, for r²SCAN+rVV10 unless another method is named. Our marks were set beforehand. A value's is in brackets, and changes between compositions or stresses have to be within 50% of their size, with 80% going the right way.", "The polarisation, against the remanent one of AlScN, AlBN, AlYN, AlGdN, GaScN and ZnMgO films: 7% off on 15 values (mark 10%); the changes are 37% off; 6 of 6 go the right way. This met our marks.", "The steepest slope of a uniform reversal's energy against its polarisation, in stress-free cells, against alloy films' coercive fields: 4.0 times as large on 9 values (mark 50%). This missed our marks. In clamped AlScN it's 6 times. Films switch by nuclei and moving walls.", "That slope's relative changes, against those of coercive fields: the changes are 39% off; 12 of 14 go the right way. This met our marks.", "Barriers have no measured values. Other dopants weren't checked, nor the effects of vacancies.", "VASP's r²SCAN+rVV10 differs by 1% on 6 barriers (of 228 meV per formula unit on average).", "In undoped crystals, on 24 barriers (of 409 meV per formula unit on average), the differences from the RPA are 3% for r²SCAN+rVV10, 4% for r²SCAN, 8% for PBEsol, 4% for LDA and 2% for HSE06.", "The free path is searched twice, the second time harder, and the lower sound one is kept. ", "Our DFT code warns that the Berry phases' mesh is coarse, but 2×2×4 k-points changed 7 polarisations by 0.2% at most.", "Another quasi-random arrangement of the dopants changed 12 uniform barriers by 4% on average, and 19 meV per formula unit at most."], "starting_state": {"r²SCAN+rVV10": {"a_A": 3.122, "c_A": 5.092, "c_over_a": 1.631, "mean_u": 0.3789, "least_and_most_buckling_of_a_column_A": [0.49, 0.7], "volume_per_cation_site_A3": 21.49, "by_element": {"Al": {"coordination": 3.9, "bond_A": 1.878, "bader_charge_e": 2.5}, "Mg": {"coordination": 3.9, "bond_A": 2.027, "bader_charge_e": 1.69}, "Ti": {"coordination": 3.9, "bond_A": 1.906, "bader_charge_e": 2.03}, "N": {"coordination": 3.8, "bond_A": 1.9, "bader_charge_e": -2.29}}, "mean_stress_in_the_plane_GPa": -7.8}, "gap_eV": {"r²SCAN+rVV10": 1.75, "HSE06": 2.66}}, "uniform_reversal": {"by the layered hexagonal structure": {"motion": "Each buckled layer flattens, and buckles the other way.", "barrier_meV_per_formula_unit": {"r²SCAN+rVV10": 409.6, "r²SCAN": 415.7, "PBEsol": 372.3, "LDA": 372.8, "HSE06": 407.0}, "polarisation_uC_per_cm2": {"r²SCAN+rVV10": 135.1, "r²SCAN": 134.8, "PBEsol": 134.2, "LDA": 136.2}, "steepest_slope_as_a_field_there_and_back_MV_per_cm": {"r²SCAN+rVV10": [35.3, 34.5], "r²SCAN": [35.6, 34.8], "PBEsol": [32.4, 31.8], "LDA": [33.4, 32.5]}, "reversed_state's_energy_meV_per_formula_unit": {"r²SCAN+rVV10": -1.0, "r²SCAN": -0.8, "PBEsol": -1.0, "LDA": -1.3}, "r²SCAN+rVV10": {"anions'_mean_travel_against_the_cations_A": 1.232, "effective_charge_of_an_anion_over_that_travel_e": -2.94, "images": {"charge_switched_uC_per_cm2": [0.0, 7.2, 19.2, 38.4, 66.1, 99.0, 133.7, 167.5, 200.4, 229.3, 250.1, 262.8, 270.2], "energy_meV_per_formula_unit": [0.0, 19.8, 75.2, 163.9, 276.9, 372.9, 409.5, 375.1, 282.7, 168.8, 74.9, 18.1, -1.0], "largest_force_left_eV_per_A": 0.06}}, "top": {"r²SCAN+rVV10": {"a_A": 3.122, "c_A": 4.507, "c_over_a": 1.444, "mean_u": 0.4993, "least_and_most_buckling_of_a_column_A": [-0.01, 0.01], "volume_per_cation_site_A3": 19.02, "by_element": {"Al": {"coordination": 3.3, "bond_A": 1.796, "bader_charge_e": 2.52}, "Mg": {"coordination": 3.7, "bond_A": 1.928, "bader_charge_e": 1.69}, "Ti": {"coordination": 3.7, "bond_A": 1.865, "bader_charge_e": 2.03}, "N": {"coordination": 3.4, "bond_A": 1.824, "bader_charge_e": -2.3}}, "mean_stress_in_the_plane_GPa": -44.4}, "gap_eV": {"r²SCAN+rVV10": 0.71, "HSE06": 1.52}}}}, "lowest_free_path_found": {"search": "PET-MAD relaxed 10 paths, towards 1 reversed state. The one that was kept, by its r²SCAN+rVV10 top, began as the route by the layered hexagonal structure, taken by single columns. It has 19 high summits in PET-MAD, of which r²SCAN+rVV10 refined 2.", "barrier_meV_per_formula_unit": {"r²SCAN+rVV10": 79.6, "r²SCAN": 76.4, "PBEsol": 77.5, "LDA": 80.8, "HSE06": 76.6}, "r²SCAN+rVV10": {"barrier_eV_per_cell": 3.82, "barrier_over_the_lowest_uniform_one": 0.19, "columns_at_the_top": {"under a fifth of the way": 4, "on their way": 1, "over four fifths of the way": 19}}, "top": {"r²SCAN+rVV10": {"a_A": 3.122, "c_A": 5.164, "c_over_a": 1.654, "mean_u": 0.5758, "least_and_most_buckling_of_a_column_A": [-0.74, 0.69], "volume_per_cation_site_A3": 21.79, "by_element": {"Al": {"coordination": 3.9, "bond_A": 1.867, "bader_charge_e": 2.5}, "Mg": {"coordination": 3.8, "bond_A": 2.024, "bader_charge_e": 1.69}, "Ti": {"coordination": 3.9, "bond_A": 1.907, "bader_charge_e": 2.03}, "N": {"coordination": 3.8, "bond_A": 1.891, "bader_charge_e": -2.29}}, "mean_stress_in_the_plane_GPa": -8.9}, "gap_eV": {"r²SCAN+rVV10": 1.84, "HSE06": 2.74}}}, "changes": {"from": "AlN with Mg on 16.7% of the cation sites and Ti on 16.7% of the cation sites, as a (0001) film at 0% biaxial strain", "the barrier to uniform reversal by the layered hexagonal structure, in meV per formula unit": {"r²SCAN+rVV10": 156.6, "r²SCAN": 153.7, "PBEsol": 152.3, "LDA": 158.8, "HSE06": 153.4, "methods_agree_on_the_sign": "yes"}, "the barrier on the lowest free path found, in meV per formula unit": {"r²SCAN+rVV10": 11.0, "r²SCAN": 9.7, "PBEsol": 13.0, "LDA": 14.0, "HSE06": 10.7, "methods_agree_on_the_sign": "yes"}, "the polarisation that reverses by the layered hexagonal structure, in μC/cm²": {"r²SCAN+rVV10": 10.7, "r²SCAN": 10.3, "PBEsol": 11.0, "LDA": 11.5, "methods_agree_on_the_sign": "yes"}}, "r²SCAN+rVV10_structure_at_the_top_by_the_layered_hexagonal_structure": {"cell_A": [[9.366, 0.0, 0.0], [0.0, 10.815, 0.0], [0.0, 0.0, 9.015]], "fractional_positions": {"Al": "0.0010 0.0084 0.9732; 0.1665 0.2500 0.9776; 0.0013 0.1644 0.2231; 0.9928 0.0020 0.4657; 0.1648 0.2489 0.4628; 0.0016 0.1667 0.7163; 0.1609 0.4151 0.7149; 0.9952 0.6723 0.2222; 0.1687 0.9231 0.2197; 0.9955 0.5002 0.4641; 0.9935 0.6664 0.7180; 0.1648 0.9223 0.7201; 0.3345 0.1647 0.2327; 0.4983 0.4094 0.2196; 0.5018 0.2467 0.4876; 0.3333 0.5014 0.9538; 0.5048 0.7457 0.9462; 0.5014 0.9202 0.2094; 0.5111 0.7523 0.4953; 0.5045 0.9184 0.7309; 0.8345 0.2458 0.9582; 0.6620 0.1639 0.2206; 0.6693 0.9972 0.4664; 0.8311 0.2450 0.4810; 0.6687 0.1606 0.7204; 0.8381 0.4124 0.7153; 0.6655 0.4952 0.9486; 0.8332 0.9222 0.1964; 0.6695 0.4990 0.4919; 0.8270 0.7569 0.4752; 0.6759 0.6665 0.7270; 0.8358 0.9204 0.7427", "Mg": "0.1693 0.4161 0.2236; 0.3372 0.0004 0.9658; 0.3407 0.9991 0.4741; 0.3269 0.1627 0.7076; 0.5004 0.4171 0.7208; 0.3328 0.6740 0.7197; 0.6644 0.0003 0.9728; 0.8279 0.7533 0.9642", "Ti": "0.0001 0.4974 0.9758; 0.1665 0.7550 0.9618; 0.1620 0.7542 0.4772; 0.4970 0.2496 0.9511; 0.3376 0.6692 0.2198; 0.3348 0.4981 0.4853; 0.8296 0.4090 0.2255; 0.6685 0.6642 0.2140", "N": "0.0008 0.0003 0.2201; 0.1653 0.2429 0.2199; 0.9976 0.1675 0.4674; 0.1590 0.4181 0.4699; 0.0004 0.0032 0.7183; 0.1557 0.2556 0.7196; 0.0003 0.1719 0.9715; 0.1710 0.4176 0.9679; 0.9924 0.5073 0.2138; 0.1608 0.7540 0.2200; 0.9904 0.6648 0.4659; 0.1560 0.9166 0.4658; 0.9970 0.5018 0.7252; 0.1527 0.7552 0.7184; 0.0023 0.6644 0.9729; 0.1577 0.9177 0.9730; 0.3344 0.9991 0.2204; 0.5002 0.2481 0.2163; 0.3335 0.1775 0.4627; 0.5067 0.4145 0.4666; 0.3342 0.9866 0.7184; 0.5081 0.2444 0.7238; 0.3303 0.1739 0.9771; 0.4972 0.4232 0.9725; 0.3439 0.5039 0.2282; 0.5051 0.7526 0.2219; 0.3405 0.6727 0.4626; 0.5125 0.9091 0.4629; 0.3226 0.5001 0.7079; 0.5145 0.7497 0.7201; 0.3377 0.6653 0.9776; 0.5017 0.9024 0.9760; 0.6682 0.0007 0.2236; 0.8320 0.2420 0.2206; 0.6669 0.1654 0.4685; 0.8336 0.4129 0.4663; 0.6706 0.9981 0.7142; 0.8334 0.2484 0.7181; 0.6697 0.1735 0.9713; 0.8286 0.4112 0.9744; 0.6628 0.4918 0.2215; 0.8332 0.7560 0.2236; 0.6694 0.6613 0.4629; 0.8348 0.9178 0.4680; 0.6800 0.5022 0.7187; 0.8344 0.7535 0.7151; 0.6610 0.6555 0.9773; 0.8439 0.9239 0.9698"}}, "run_times": ["one route's r²SCAN+rVV10 relaxations and elastic bands in our DFT code, with starts and steps from PET-MAD (96 atoms): 1,081 s on 8 vCPUs (AMD EPYC 9755).", "a search for paths with PET-MAD, and its r²SCAN+rVV10 saddles in our DFT code, 2 runs (96 atoms): 2,337 to 5,423 s each on 16 vCPUs (Intel Xeon 6975P-C).", "r²SCAN+rVV10 single points in our DFT code, with a search for lower electronic states and Bader charges (96 atoms): 657 s on 8 vCPUs (AMD EPYC 9755).", "the phases, bands and saddle relaxed again in r²SCAN, in our DFT code, with steps from PET-MAD (96 atoms): 531 s on 8 vCPUs (AMD EPYC 9755).", "r²SCAN single points in our DFT code, with a search for lower electronic states (96 atoms): 285 s on 8 vCPUs (AMD EPYC 9755).", "the phases, bands and saddle relaxed again in PBEsol, in our DFT code, with steps from PET-MAD (96 atoms): 300 s on 8 vCPUs (AMD EPYC 9755).", "PBEsol single points in our DFT code, with a search for lower electronic states (96 atoms): 239 s on 8 vCPUs (AMD EPYC 9755).", "the phases, bands and saddle relaxed again in LDA, in our DFT code, with steps from PET-MAD (96 atoms): 414 s on 8 vCPUs (AMD EPYC 9755).", "LDA single points in our DFT code, with a search for lower electronic states (96 atoms): 200 s on 8 vCPUs (AMD EPYC 9755).", "HSE06 single points in our DFT code, with a search for lower electronic states (96 atoms): 57 s on one H100.", "r²SCAN+rVV10 single points in our DFT code, with a search for lower electronic states and Berry phases (96 atoms): 389 s on 8 vCPUs (AMD EPYC 9755).", "r²SCAN single points in our DFT code, with a search for lower electronic states and Berry phases (96 atoms): 419 s on 8 vCPUs (AMD EPYC 9755).", "PBEsol single points in our DFT code, with a search for lower electronic states and Berry phases (96 atoms): 92 s on 8 vCPUs (AMD EPYC 9755).", "LDA single points in our DFT code, with a search for lower electronic states and Berry phases (96 atoms): 95 s on 8 vCPUs (AMD EPYC 9755)."]}